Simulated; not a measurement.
{"formula": "Mn3Ir", "space_group": "Pm-3m", "property": "a calculation that gave no result", "of": {"calculation": "a search for hops corrected by DFT", "settings": {"ion": "Mn", "by": "interstitial", "directions": 1}}, "method": {"name": "a search for hops corrected by DFT, for the crystal as relaxed in r²SCAN", "program": "UPET 0.3.1, and the DFT code"}, "notes": ["The remaining notes are on the crystal's structure and ground state.", "r²SCAN can give a metal moments that are too large, or that the real one lacks, and can choose the wrong order.", "r²SCAN's large moments on Mn made several metals' volumes over 5% too large in our tests."], "caution": "The crystal's structure or ground state is in some doubt; see the notes after the results.", "structure": {"cell": {"a": 3.817}, "sites": [["Mn", "3c", 0, 0.5, 0.5], ["Ir", "1a", 0, 0, 0]], "relaxed_in": "r²SCAN", "starting_structure": "a calculated one from the Alexandria database"}, "ground_state": {"method": "r²SCAN", "program": "dft", "energy_above_hull_meV_per_atom": 0, "magnetic_order": "ferrimagnetic"}, "notes_on_the_results": {"notes": ["No barrier is given for interstitial Mn, since a calculation of the supercell couldn't be completed. The search ran in the learned potential PET-OMat, in a supercell of 64 atoms that repeats every 10.8 Å, with the crystal's lattice held. The interstitial is neutral, since the crystal is a metal. As the potential relaxes it in this supercell, without DFT, the interstitial can rest in several forms. The lowest turned up only along one of the paths, and is a pair of Mn atoms 2.06 Å apart that share one Mn site. Form A, which is 0.10 eV higher, is a pair of Mn atoms 1.98 Å apart that share one Mn site. Form B, which is 0.30 eV higher, is at (0.39, 0.39, 0.39), with 6 Mn at 2.14 to 2.44 Å and 1 Ir at 2.59 Å. In r²SCAN, form A is the lowest, and the form that turned up along a path is 0.98 eV higher. The potential's own energies, on structures that it relaxed and DFT didn't, give 0.29 eV in this supercell. DFT has no energy for the saddle that limits the path, and each figure that it has comes from a run that broke down, so it is no result. The potential's own figures are also in doubt, since the interstitial's forms shift against each other by 0.32 eV between supercells of 64 and 256 atoms. Within one search, any second potential only recalculates the energies, with no atom moved, and its figures aren't given here.", "The remaining notes are on the crystal's structure and ground state.", "A non-collinear magnetic order, of which none was calculated, is likely to be lower.", "In its magnetic order, a distortion strains the crystal by up to 2.2%, which is averaged out in the structure that is given."]}, "run_times": {"this_calculation": ["The learned potential PET-OMat, relaxations and nudged elastic bands for an interstitial's hops (65 atoms, at least 7 paths, minima and saddles relaxed again with 257 atoms): 7.8 min on 16 vCPUs (AMD EPYC).", "The learned potential PET-OMat, finite-difference Hessian to precondition DFT's steps, 4 runs (65 atoms): 31 to 34 s each on 4 vCPUs, summing to 2.1 min.", "r²SCAN single point, 12 runs (65 atoms, 4×4×4 k-mesh, spin-polarised): 1.9 to 6.7 min each on 16 vCPUs, summing to 49 min.", "r²SCAN single point, with its SCF unconverged, 2 runs (65 atoms, 4×4×4 k-mesh, spin-polarised): 1.9 to 3.7 h each on 16 vCPUs (AMD EPYC).", "r²SCAN single point, with its SCF unconverged, 2 runs (65 atoms, 4×4×4 k-mesh, spin-polarised): 80 min to 4.0 h each on 32 vCPUs (AMD EPYC).", "r²SCAN single point, out of memory, 2 runs (65 atoms, 4×4×4 k-mesh, spin-polarised): 3 to 4 s each on 32 vCPUs (AMD EPYC).", "Together these used 277 vCPU-hours."]}}